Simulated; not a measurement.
{"formula": "SnBi", "space_group": "P4/nmm", "property": "one free layer's structure and bands, and the energy to peel it off the crystal", "method": {"name": "r²SCAN+rVV10", "program": "dft", "known_error": "In our tests its exfoliation energies lay within the wide scatter of measurements for three crystals and 35% under the one measurement for a fourth, and of gapless layers only graphene has been compared, whose work function it put 0.3 eV too low."}, "notes": ["Energies are for each Å² that the layer has in the crystal.", "The layer's values leave out spin–orbit coupling.", "The layer was relaxed with about 14 Å of vacuum between its images, keeping its symmetry, and wasn't tested for distortions or unstable vibrations. Its cell is converged to about 0.3% by its stress, with any steps made between relaxations in fixed cells.", "The space group and the ground state are the bulk crystal's, as are the sizes of the errors in the later notes, though their warnings about the method hold for the layer too."], "caution": "Some of these results are doubtful; see the notes after them.", "values": {"exfoliation_energy_meV_per_Å2": 34.5, "exfoliation_energy_meV_per_atom": 237, "layer_band_gap_eV": 0.0, "layer_states_at_fermi_level_per_eV_per_atom": 0.33, "layer_work_function_eV": 3.75, "layer_magnetic_order": "none", "layer_thickness_between_outermost_nuclei_Å": 3.42, "layer_strain_when_freed_percent": -3.6, "layer_spacing_in_the_crystal_Å": 4.52, "shortest_contact_between_layers_Å": 3.88}, "structure": {"free_layer": {"layer_group_in_its_standard_setting": "p4/nmm", "cell": {"a": 5.051, "b": 5.051, "gamma": 90.0}, "columns": ["element", "x", "y", "height_Å"], "atoms": [["Sn", 0.0, 0.5, 0.0], ["Sn", 0.5, 0.0, 0.0], ["Bi", 0.5, 0.5, -1.71], ["Bi", 0.0, 0.0, 1.71]], "relaxed_in": "r²SCAN+rVV10"}, "bulk_crystal": {"origin_choice": 2, "cell": {"a": 5.242, "c": 4.518}, "sites": [["Sn", "2a", 0.75, 0.25, 0], ["Bi", "2c", 0.25, 0.25, 0.3681]], "relaxed_in": "r²SCAN+rVV10", "starting_structure": "a calculated one from the Alexandria database"}}, "ground_state": {"method": "r²SCAN+rVV10", "program": "dft", "energy_above_hull_meV_per_atom": 86, "magnetic_order": "none"}, "notes_on_the_results": {"notes": ["The shortest contact between the crystal's layers is Sn–Bi, which may be partly a chemical bond, unlike those in the van der Waals crystals of our tests.", "The remaining notes are on the crystal's structure and ground state.", "Another structure of this formula, one built by analogy in space group Fm-3m, lies 18 meV per atom below the crystal."]}, "run_times": {"this_property": ["r²SCAN+rVV10 single point, 3 runs (4 atoms): from 11 s (121 k-points, cell with vacuum) to 14 s (1,815 k-points) on 4 vCPUs (AMD EPYC), summing to 36 s.", "r²SCAN+rVV10 single point (4 atoms, 1,815 k-points): 13 s on 16 vCPUs (AMD EPYC).", "r²SCAN+rVV10 relaxation in a fixed cell, 5 runs (4 atoms, 121 k-points, cell with vacuum): from 14 s (4 steps) to 16 s (5 steps) on 4 vCPUs (AMD EPYC), summing to 75 s.", "r²SCAN+rVV10 single point with band energies (4 atoms, 121 k-points, bands at 78 k-points, cell with vacuum): 8 s on 16 vCPUs (AMD EPYC).", "Together these used 13 vCPU-minutes."]}}